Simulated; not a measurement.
{"formula": "AgSO4", "space_group": "C2/c", "property": "orbital make-up of the electronic states", "method": {"name": "r²SCAN, with Löwdin's projections of the states", "program": "our DFT code", "known_error": "In our tests on 61 crystals, our DFT code and VASP agreed within 0.05 eV on a centre and 1 point on a share nine times in ten, but another choice of orbitals often changes a share by 10 to 60% of itself, and typically moves a centre by 0.1 eV, or by 0.3 for an early metal's d and 0.7 for a metal's p."}, "notes": ["Our DFT code projects the states on free atoms' orbitals, made orthogonal by Löwdin's method, and our own script averages over energy, so counts and shares are approximate.", "A shell's centre is the mean energy of the middle 80% of its filled states, over all its element's atoms, and its marks are the means around their 10% and 90% points. Its count includes its share of the bonds, so a formally empty shell has one too.", "What a shell has below the lowest energy that is counted, as in the 2s bands of N, O and F, is left out, so its count can be short.", "Energies are from the valence-band top, and states are counted down to −12 eV. A shell may have gaps between its marks, so its centre is a mean and needn't be a level. Weight in a distant band can pull a mark far out, and the centre too.", "The shares of the highest filled and the lowest empty state are means over any states that are degenerate with them. Those within 0.3 eV can differ, since a flatter band nearby can outweigh that state.", "The rest of the states lies in shells that aren't named, such as most elements' outer s, or in no orbital, as between the atoms. Most metals' empty p shells aren't projected on, so their neighbours' counts and shares take in part of that weight.", "The remaining notes are on the crystal's structure and ground state.", "r²SCAN can choose the wrong magnetic order, or give one to a crystal that really has none."], "caution": "The crystal's structure or ground state is in some doubt; see the notes after the results.", "structure": {"cell": {"a": 13.017, "b": 13.772, "c": 9.507, "beta": 132.32}, "sites": [["Ag", "4a", 0, 0, 0], ["Ag", "4b", 0, 0.5, 0], ["Ag", "4c", 0.25, 0.25, 0], ["Ag", "4d", 0.25, 0.25, 0.5], ["S", "8f", 0.0285, 0.2356, 0.0556], ["S", "8f", 0.2294, 0.4764, 0.96], ["O", "8f", 0.0589, 0.2621, 0.9362], ["O", "8f", 0.0839, 0.1378, 0.1418], ["O", "8f", 0.0946, 0.3052, 0.2153], ["O", "8f", 0.1243, 0.2415, 0.5734], ["O", "8f", 0.133, 0.4282, 0.7718], ["O", "8f", 0.155, 0.4589, 0.4906], ["O", "8f", 0.1696, 0.0402, 0.5195], ["O", "8f", 0.1962, 0.1019, 0.894]], "relaxed_in": "r²SCAN", "starting_structure": "a calculated one from the Materials Cloud three-dimensional crystals database, as copied in the data set Massive Atomic Diversity"}, "values": {"filled_shells": {"Ag 4d": {"electrons_per_atom": 9.4, "centre_eV": -2.86, "lower_mark_eV": -5.1, "upper_mark_eV": -1.3}, "S 3p": {"electrons_per_atom": 1.2, "centre_eV": -6.84, "lower_mark_eV": -7.7, "upper_mark_eV": -3.6}, "O 2p": {"electrons_per_atom": 4.8, "centre_eV": -3.73, "lower_mark_eV": -7.7, "upper_mark_eV": -1.0}}, "shares_within_0.3_eV_of_the_valence_band_top_percent": {"O 2p": 61, "Ag 4d": 34, "S 3p": 1, "the rest": 4}, "shares_within_0.3_eV_of_the_conduction_band_bottom_percent": {"O 2p": 47, "Ag 4d": 47, "S 3p": 1, "the rest": 5}, "shares_of_the_highest_filled_state_percent": {"O 2p": 63, "Ag 4d": 33, "the rest": 4}, "shares_of_the_lowest_empty_state_percent": {"Ag 4d": 48, "O 2p": 45, "S 3p": 2, "the rest": 5}}, "ground_state": {"method": "r²SCAN", "program": "our DFT code", "energy_above_hull_meV_per_atom": 0, "magnetic_order": "ferrimagnetic"}, "notes_on_the_results": {"notes": ["The remaining notes are on the crystal's structure and ground state.", "Its opposed Ag moments are equal, as in an antiferromagnet, and it counts as ferrimagnetic only because no symmetry relates their sites.", "Without a U, the gap in r²SCAN of a compound with moments on an open d shell can be several times too narrow."]}, "run_times": {"this_property": ["Our DFT code, r²SCAN single point with density of states (48 atoms, 4×4×4 k-mesh, 392-point k-mesh for the density of states, spin-polarised): 7.9 min on 16 vCPUs (AMD EPYC)."]}}